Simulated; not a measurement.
{"formula": "BaCaGa4O8", "space_group": "Imm2", "property": "point defect", "of": {"defect": "Ga vacancy"}, "method": {"name": "HSE06 supercell at one k-point, with the atoms held where r²SCAN left them after a search in PBEsol, and corrected for its size", "program": "VASP 6.6.1, with our DFT code for the band gap and the permittivities, and pydefect 0.10.1 for the correction"}, "notes": ["Charges from +3 to −3 were calculated, in a supercell of 56 atoms whose images lie 9.7 Å apart. There, at one mean-value k-point, away from Γ, VASP relaxed 59 defect structures with PBEsol, and then, with r²SCAN, the best at each charge that the defect held. A relaxation stops, often at its first step in the second functional, once it is predicted to gain under 4 meV more in the first or 8 meV in the second, and that gain is counted. One that runs out of steps may have up to 50 meV left. The size correction (after Kumagai and Oba) uses a static permittivity of 10.9 to 11.9 by axis.", "Only the nearest neighbours are listed, so longer bonds may be left out.", "The remaining notes are on the crystal's structure and ground state.", "The gap in r²SCAN is typically 20 to 30% too narrow, by our tests."], "caution": "Some of these results are doubtful; see the notes after them.", "structure": {"cell": {"a": 8.235, "b": 9.185, "c": 5.159}, "sites": [["Ba", "2a", 0, 0, 0], ["Ca", "2b", 0, 0.5, 0.4207], ["Ga", "8e", 0.2084, 0.3325, 0.9495], ["O", "4c", 0.1925, 0, 0.5633], ["O", "4d", 0, 0.3262, 0.0786], ["O", "8e", 0.2047, 0.3345, 0.5918]], "relaxed_in": "r²SCAN", "starting_structure": "a measured one from the Crystallography Open Database"}, "values": {"host_band_gap_eV": 4.93, "stable_charges": [3, 2, 1, -1, -3], "transition_levels": [{"charges": "+3/+2", "above_valence_band_eV": 0.83, "below_conduction_band_eV": 4.1}, {"charges": "+2/+1", "above_valence_band_eV": 1.17, "below_conduction_band_eV": 3.76}, {"charges": "+1/-1", "above_valence_band_eV": 2.32, "below_conduction_band_eV": 2.61}, {"charges": "-1/-3", "above_valence_band_eV": 3.13, "below_conduction_band_eV": 1.79}]}, "ground_state": {"method": "r²SCAN", "program": "our DFT code", "energy_above_hull_meV_per_atom": 0, "magnetic_order": "none"}, "notes_on_the_results": {"notes": ["VASP then ran HSE06 on seven of the defect's structures and on the perfect cell, with the atoms held. Those are the states that were stable in r²SCAN or might become so, and the hybrid hasn't tested any other charge. The valence-band top is the perfect cell's highest level, moved by r²SCAN's step from its k-point to the true top, and the gap of 4.9 eV is HSE06's by our DFT code.", "As the Fermi level rises through the gap, the defect's charge goes from +3 to +2, then +1, then −1, then −3. (+3/+2) lies 0.83 eV above the valence-band top and 4.10 eV below the conduction-band bottom. (+2/+1) lies 1.17 eV above the valence-band top and 3.76 eV below the conduction-band bottom. (+1/−1) lies 2.32 eV above the valence-band top and 2.61 eV below the conduction-band bottom. It takes more than one electron at once (negative U), and there the charge 0 lies 0.20 eV higher. (−1/−3) lies 3.13 eV above the valence-band top and 1.79 eV below the conduction-band bottom. It takes more than one electron at once (negative U), and there the charge −2 lies 0.16 eV higher.", "Counting from the valence-band top, the study from r²SCAN's energies, in the same gap, has (+3/+2) at 0.55 eV; (+2/+1) at 1.20 eV; (+1/−1) at 2.23 eV; (−1/−2) at 2.84 eV; (−2/−3) at 3.16 eV.", "At a charge of −3, one O atom nearby moves 1.7 Å, and then has 1 Ga at 1.79 Å, 1 Ca at 2.37 Å and 1 Ba at 2.49 Å, while 2 other O atoms move 1.3 to 1.5 Å. At a charge of −1, one O atom nearby moves 1.2 Å, and then has 1 O at 1.48 Å, while one other O atom moves 0.9 Å away from the site. At a charge of +1, one O atom nearby moves 2.6 Å, into the empty site, and then has 2 O at 1.43 to 1.49 Å. At a charge of +2, with one unpaired electron and 74% of the atoms' spin on one O, one O atom nearby moves 1.9 Å, into the empty site, and then has 2 O at 1.43 Å. At a charge of +3, one O atom nearby moves 1.7 Å, into the empty site, and then has 2 O at 1.43 Å, while one other O atom moves 1.7 Å, and 4 atoms have between them formed 3 O–O bonds of 1.42 to 1.46 Å.", "At a charge of +1, HSE06 leaves a force of 1.0 eV/Å, net of any in the perfect cell, on an atom, so that state might gain up to some tenths of an eV by relaxing.", "At a charge of +1 and −1 at least one starting structure didn't settle, or rearranged the whole cell, and is left out. At a charge of −1 or above, the vacancy's holes can bond the anions around it in many ways. So further starting structures brought those anions together, or moved one towards the empty site. The most promising new structures, if any, were also relaxed in r²SCAN, and count where it finds them clearly lower. A still lower one isn't ruled out.", "In the study in r²SCAN, the last hole at a charge of +3 is bound hardly more deeply, if at all, than one that traps itself in the perfect crystal, which gains 1.00 eV with its self-interaction avoided. So it may belong or pass to the host, and that charge may not be stable. HSE06 often makes so wide a gap too narrow, by a few tenths of an eV or, in the widest, by over 2 eV, so levels may lie further from one edge or both than is given, and one just inside the true gap may be missed."], "on_the_method": {"known_error": "This sort of defect wasn't checked systematically, but donors' levels deeper than 0.1 eV were 0.3 eV from measured ones on average, and anion vacancies' 0.5 eV."}}, "run_times": {"this_property": ["Our DFT code, r²SCAN single point (14 atoms, 45 k-points): 12 s on 4 vCPUs (Intel Xeon).", "Our DFT code, HSE06 single point with band energies (14 atoms, 32 k-points, bands at 1 k-point): 92 s on 16 vCPUs (Intel Xeon).", "Our DFT code, r²SCAN single point with band energies (14 atoms, 144 k-points, bands at 4 k-points): 12 s on 4 vCPUs (AMD EPYC).", "Our DFT code, r²SCAN DFPT Γ-point phonons, permittivity and Born charges with their ground state (14 atoms, 45 k-points, further k-points of its own for the field's response): 32 s on 16 vCPUs (AMD EPYC).", "pydefect, finite-size charge corrections, 72 runs: 2 to 6 s each on 4 vCPUs, summing to 3.4 min.", "Its runs, timed or not, include those on the perfect crystal, and the semilocal search for the defect's structures."]}}